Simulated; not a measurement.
{"formula": "K2Mg2AsP", "space_group": "P4mm", "property": "point defect", "of": {"defect": "Li on Mg's site"}, "method": {"name": "HSE06 supercell at one k-point, with the atoms held where r²SCAN+rVV10 left them after a search in PBEsol, and corrected for its size", "program": "VASP 6.6.1, with our DFT code for the band gap and the permittivities, and pydefect 0.10.1 for the correction", "known_error": "Only two deep acceptors' levels were checked, which were 0.06 and 0.13 eV deeper than measured; it binds localised holes less deeply than our study in r²SCAN, by up to 2 eV in the widest gaps."}, "notes": ["Charges from +3 to −1 were calculated, in a supercell of 48 atoms whose images lie 11.8 Å apart. There, at one mean-value k-point, away from Γ, VASP relaxed 15 defect structures with PBEsol, and then, with r²SCAN+rVV10, the best at each charge that the defect held. A relaxation stops, often at its first step in the second functional, once it is predicted to gain under 4 meV more in the first or 8 meV in the second, and that gain is counted. One that runs out of steps may have up to 50 meV left. The size correction (after Kumagai and Oba) uses a static permittivity of 8.2 to 11.2 by axis.", "Only the nearest neighbours are listed, so longer bonds may be left out.", "The remaining notes are on the crystal's structure and ground state.", "The gap in r²SCAN+rVV10 is typically 20 to 30% too narrow, by our tests."], "caution": "Some of these results are doubtful; see the notes after them.", "values": {"host_band_gap_eV": 2.27, "stable_charges": [0, -1], "further_charges_may_be_stable": true, "transition_levels": [{"charges": "0/-1", "above_valence_band_eV": null, "below_conduction_band_eV": null}]}, "structure": {"cell": {"a": 4.481, "c": 7.607}, "sites": [["K", "1a", 0, 0, 0], ["K", "1b", 0.5, 0.5, 0.2791], ["Mg", "2c", 0.5, 0, 0.645], ["As", "1a", 0, 0, 0.4495], ["P", "1b", 0.5, 0.5, 0.8278]], "relaxed_in": "r²SCAN+rVV10", "starting_structure": "a calculated one from the Open Quantum Materials Database"}, "ground_state": {"method": "r²SCAN+rVV10", "program": "our DFT code", "energy_above_hull_meV_per_atom": 2, "magnetic_order": "none"}, "notes_on_the_results": {"notes": ["VASP then ran HSE06 on three of the defect's structures and on the perfect cell, with the atoms held. Those are the states that were stable in r²SCAN or might become so, and the hybrid hasn't tested any other charge. The valence-band top is the perfect cell's highest level, moved by r²SCAN's step from its k-point to the true top, and the gap of 2.3 eV is HSE06's by our DFT code.", "A carrier is widely spread in the hybrid. In so small a cell its exchange with itself and the size correction then make its level too deep, so that isn't settled. In our tests such acceptors came out 0.15 to 0.35 eV deeper than measured.", "As the Fermi level rises through the gap, the defect's charge goes from 0 to −1. (0/−1) isn't settled, and came out 0.23 eV above the valence-band top and 2.04 eV below the conduction-band bottom. No positive state was found to be stable in the gap (but no starting structure put a second hole into the first one's distortion).", "Counting from the valence-band top, the study from r²SCAN+rVV10's energies, in the same gap, has (0/−1) at 0.25 eV. That study's energy at a charge of 0 isn't plain r²SCAN's, whose self-interaction tends to spread a carrier. The trapped hole's energy is taken from its orbital, as calculated in the same structure without that carrier.", "At a charge of −1, it has 2 P at 2.69 Å, 2 As at 2.72 Å and 4 Mg at 3.11 Å, where Mg had 2 P at 2.64 Å, 2 As at 2.69 Å and 4 Mg at 3.17 Å. At a charge of 0, with one unpaired electron and 66% of the atoms' spin on two As and two P, it has 2 P at 2.66 Å, 2 As at 2.69 Å and 4 Mg at 3.15 Å, where Mg had 2 P at 2.64 Å, 2 As at 2.69 Å and 4 Mg at 3.17 Å.", "At a charge of 0 a carrier has a wide orbital, which in so small a cell gains up to 0.11 eV too much by exchange with itself, so it may be bound that much less."]}, "run_times": {"this_property": ["Our DFT code, r²SCAN single point, 2 runs (6 atoms): 7 s (75 k-points) and 12 s (294 k-points) on 4 vCPUs (Intel Xeon).", "Our DFT code, r²SCAN single point with band energies, 3 runs (6 atoms): from 5 s (128 k-points, bands at 4 k-points) to 18 s (75 k-points, bands at 64 k-points) on 4 vCPUs, summing to 29 s.", "Our DFT code, HSE06 single point with band energies (6 atoms, 75 k-points, bands at 2 k-points): 14 s on 16 vCPUs (AMD EPYC).", "Our DFT code, r²SCAN DFPT Γ-point phonons, permittivity and Born charges with their ground state (6 atoms, 100 k-points, further k-points of its own for the field's response): 39 s on 4 vCPUs (AMD EPYC).", "pydefect, finite-size charge corrections, 21 runs: 2 to 3 s each on 4 vCPUs (AMD EPYC), summing to 49 s.", "Its runs, timed or not, include those on the perfect crystal, and the semilocal search for the defect's structures."]}}